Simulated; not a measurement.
{"formula": "K2Sc(CO3)(PO4)", "space_group": "P2_1/m", "property": "refractive index and optical absorption", "method": {"name": "r²SCAN by independent particles, moved to HSE06's gap, without excitons, local fields, phonons or spin–orbit coupling", "program": "dft", "known_error": "In our tests on 54 crystals with direct gaps over 1.2 eV, it missed the refractive index measured below the gap by 3% on average, while Abbe numbers were about a quarter too high, and absorption near the edge was often only half the measured."}, "notes": ["The onsets share the error of HSE06's gap. In our tests on 19 crystals other than halides to which it gave over 6 eV, HSE06 missed the measured gap, mostly an edge of absorption, by 0.65 eV on average, and was usually too narrow.", "Coordinates of k are in the reciprocal axes of the conventional cell.", "The remaining notes are on the crystal's structure and ground state.", "The gap in r²SCAN is typically 20 to 30% too narrow, by our tests."], "structure": {"cell": {"a": 5.623, "b": 6.823, "c": 9.801, "beta": 89.16}, "sites": [["K", "4f", 0.253, 0.0217, 0.2277], ["Sc", "2e", 0.2141, 0.25, 0.6329], ["C", "2e", 0.2611, 0.25, 0.8929], ["P", "2e", 0.722, 0.25, 0.4359], ["O", "2e", 0.0538, 0.25, 0.8352], ["O", "2e", 0.2909, 0.25, 0.0181], ["O", "2e", 0.4389, 0.25, 0.8041], ["O", "2e", 0.4511, 0.25, 0.4704], ["O", "2e", 0.8638, 0.25, 0.5701], ["O", "4f", 0.2165, 0.5639, 0.6457]], "relaxed_in": "r²SCAN", "starting_structure": "a calculated one from the Materials Project"}, "values": {"refractive_index_at_long_wavelengths": 1.55, "electronic_permittivity": 2.4, "refractive_index_at_589_nm": 1.56, "refractive_index_at_589_nm_by_polarisation": {"along b": 1.52, "nearly perpendicular to the bc plane": 1.57, "at 4° from c": 1.6}, "birefringence_at_long_wavelengths": 0.076, "birefringence_at_589_nm": 0.08, "abbe_number": 60, "onset_of_direct_absorption_at_1_per_μm_eV": 6.58, "onset_above_band_gap_eV": 0.05, "onset_of_direct_absorption_at_10_per_μm_eV": 7.14, "direct_absorption_at_589_nm_per_μm": 0, "efficiency_of_an_ideal_solar_cell_0.5_μm_thick_by_direct_absorption_percent": 0.0}, "ground_state": {"method": "r²SCAN", "program": "dft", "energy_above_hull_meV_per_atom": 35, "magnetic_order": "none"}, "notes_on_the_results": {"notes": ["Every transition is moved up by 1.50 eV, which makes the least direct gap 6.56 eV, as in HSE06. The band gap in HSE06 is 6.53 eV, and without phonons nothing is absorbed between the two.", "The transition across r²SCAN's least direct gap, at a point near k = (0.5, 0.29, 0), is forbidden or nearly so: its Kane energy 2|p|²/m is under 0.01 eV. The first transition at that point whose mean Kane energy is 1 eV or more lies 2.00 eV higher.", "The polarisations' onsets lie close together: their spread, from where one reaches 1 per μm to where all do, is 0.04 eV.", "Up to 14 eV, the mean ε₂, smoothed by 0.1 eV, has peaks of 1.7 at 7.6 eV, 1.8 at 8.6 eV, 3.3 at 9.6 eV and 1.7 at 12.1 eV."]}, "run_times": {"this_property": ["HSE06 single point with band energies (24 atoms, 18 k-points, bands at 7 k-points): 22 s on 16 vCPUs (AMD EPYC).", "r²SCAN single point with independent-particle optics (24 atoms, 48 k-points, 24-point k-mesh for the optics, 168 bands, k·p interpolation between the k-points): 41 s on 4 vCPUs (AMD EPYC).", "r²SCAN single point with independent-particle optics (24 atoms, 48 k-points, 1 k-point for the optics, 58 empty bands): 36 s on 4 vCPUs (AMD EPYC).", "Together these used 11 vCPU-minutes."]}}